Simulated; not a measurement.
{"formula": "CuIn3P2S2", "space_group": "P-4m2", "property": "a calculation that gave no result", "of": {"calculation": "the electrons' response", "settings": {"functional": "hse06"}}, "method": {"name": "the electrons' response in HSE06, for the crystal as relaxed in r²SCAN", "program": "dft"}, "notes": ["The remaining notes are on the crystal's structure and ground state.", "r²SCAN puts Cu's and Ag's filled d levels too high, so such a compound's gap is typically 0.6 to 1.1 eV too narrow, and can close."], "structure": {"cell": {"a": 4.082, "c": 11.261}, "sites": [["Cu", "1a", 0, 0, 0], ["In", "1d", 0, 0, 0.5], ["In", "2f", 0.5, 0.5, 0.2325], ["P", "2g", 0, 0.5, 0.3658], ["S", "2g", 0, 0.5, 0.8981]], "relaxed_in": "r²SCAN", "starting_structure": "a calculated one, made by putting other elements into a structure from the Materials Project or the Crystallography Open Database and relaxing it with the learned potential PET-OMat"}, "ground_state": {"method": "r²SCAN", "program": "dft", "energy_above_hull_meV_per_atom": 15, "magnetic_order": "none"}, "notes_on_the_results": {"notes": ["The electrons, or their response, did not reach self-consistency."]}, "run_times": {"this_calculation": ["HSE06 single point (8 atoms, 50 k-points): 15 s on 16 vCPUs (AMD EPYC).", "HSE06 DFPT permittivity and Born charges with their ground state, with its SCF unconverged, 2 runs (8 atoms, 50 k-points): 10 to 21 s each on 16 vCPUs (AMD EPYC).", "Together these used 12 vCPU-minutes."]}}